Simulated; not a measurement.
{"material": "amorphous Al₀.₇Zr₀.₃O₁.₂N₀.₃ on 4H-SiC", "family": "amorphous insulators on GaN and silicon carbide", "design": {"channel": "4H-SiC", "host": "Al", "guest": "Zr", "share": 0.3, "nitrogen": 0.2}, "what": "one cell of amorphous Al₀.₇Zr₀.₃O₁.₂N₀.₃", "formula": "Al32Zr14N14O55", "method": "Quenched from the melt with the learned potential PET-MAD, which also gave the vibrations, and relaxed with its cell in r²SCAN (our DFT code). The gap with vibrations is from one snapshot, so its difference from the gap at rest is noisy. A gap is at Γ. It passes over one filled level for every 20 anions, and up to as many empty ones that are spread over fewer than ten atoms. The optical permittivity is from r²SCAN in VASP.", "check_against_measurements": {"summary": "Barriers for holes were compared with 18 photoemission values from three groups, mostly of simple oxides on GaN. A change of insulator within one group's values was 0.63 eV off, against 1.03 eV for predicting no change, but among the metal oxides alone it was hardly better than predicting no change. Barriers for electrons failed the same check (1.6 eV off, no better than no change), and oxynitrides, the interface's own dipole and the other properties are unchecked.", "properties": {"barrier for holes": {"bar": "missed, with an error in a change of 0.63 eV, where 0.5 was allowed and predicting no change gives 1.03", "least_change_taken_as_resolved": "0.65 eV"}}, "failed": {"barrier for electrons": "an error in a change of 1.63 eV, against a bar of 0.50 and 1.60 for predicting no change"}}, "known_limit": "Against 12 measured cases on GaN and SiC, ten of this method's conduction edges were within about 0.8 eV, as often high as low. MgO's was about 3 eV too low, and that of an oxide of Al and Ti 1.5 eV too high. So a change in the barrier for electrons between insulators was no better than predicting none.", "caveats": ["By our own rule, a cell is partly crystallised if its cations' strongest Bragg peak is over half a perfect crystal's. Glassy ones have 0.15 to 0.4 of it, and some lie between.", "The hybrid's gaps of these glasses can miss those of real films by about 2 eV either way. Silica's is 9.9 eV against a measured 8.9 (Afanas'ev and Stesmans, 2000), and MgO's barriers on GaN are 2.3 eV for holes and 0.1 for electrons, against a measured 1.2 and 2.8 (Supardan and colleagues, 2019)."], "quench_ps": 13.8, "partly_crystallised": false, "density_g_cm3": 3.858, "optical_permittivity_zz": 3.721, "gap_ev": {"r2scan": 3.664, "hse06": 4.612, "dielectric_dependent_pbe0": 5.528, "dielectric_dependent_pbe0_with_vibrations": 5.206}, "cations": {"Al": {"anions_around": 4.531, "median_bond_angstrom": 1.846}, "Zr": {"anions_around": 6.286, "median_bond_angstrom": 2.154}}, "largest_force_left_ev_angstrom": 0.037, "structure_from_learned_potential": {"lattice_angstrom": [[11.169, 0.0, 0.0], [0.0, 11.169, 0.0], [0.0, 0.0, 11.169]], "sites_fractional": [["N", 0.914, 0.0417, 0.7052], ["Zr", 0.0617, 0.8488, 0.2479], ["Zr", 0.9845, 0.0254, 0.5203], ["O", 0.901, 0.8487, 0.4815], ["O", 0.2461, 0.4297, 0.6919], ["N", 0.5451, 0.1292, 0.6862], ["O", 0.1553, 0.0171, 0.6057], ["Al", 0.9602, 0.4578, 0.1589], ["O", 0.3276, 0.8061, 0.484], ["O", 0.0307, 0.1895, 0.4236], ["N", 0.0098, 0.4806, 0.3234], ["O", 0.3009, 0.0726, 0.3841], ["O", 0.6577, 0.6397, 0.9081], ["O", 0.2825, 0.7193, 0.1766], ["O", 0.0414, 0.3471, 0.085], ["Al", 0.6774, 0.542, 0.792], ["Zr", 0.7295, 0.89, 0.4297], ["O", 0.9219, 0.0002, 0.963], ["O", 0.5971, 0.1836, 0.4234], ["Zr", 0.116, 0.9584, 0.9788], ["Al", 0.2055, 0.1278, 0.7108], ["Al", 0.4621, 0.5175, 0.6954], ["Al", 0.3478, 0.1695, 0.9402], ["Zr", 0.4005, 0.7399, 0.3263], ["Al", 0.2536, 0.9523, 0.496], ["O", 0.6426, 0.909, 0.5893], ["Al", 0.4469, 0.3892, 0.9386], ["Al", 0.7188, 0.4077, 0.2853], ["Al", 0.8411, 0.6578, 0.1078], ["O", 0.9417, 0.9723, 0.2222], ["N", 0.5774, 0.7399, 0.4315], ["O", 0.2548, 0.8548, 0.9231], ["O", 0.2125, 0.5358, 0.0319], ["O", 0.9084, 0.7626, 0.7143], ["N", 0.2802, 0.3214, 0.9438], ["Al", 0.9403, 0.4363, 0.9028], ["O", 0.334, 0.0907, 0.8022], ["O", 0.1181, 0.9107, 0.4125], ["O", 0.1501, 0.6458, 0.8474], ["Zr", 0.2061, 0.2354, 0.3679], ["O", 0.083, 0.2297, 0.69], ["Al", 0.1691, 0.495, 0.3621], ["N", 0.4214, 0.9043, 0.2475], ["O", 0.3238, 0.0478, 0.0364], ["Al", 0.74, 0.2187, 0.4723], ["N", 0.7974, 0.0618, 0.4893], ["N", 0.8046, 0.522, 0.2078], ["O", 0.0676, 0.4379, 0.8128], ["Al", 0.8445, 0.3518, 0.7032], ["Al", 0.5587, 0.9839, 0.1885], ["Al", 0.5754, 0.2064, 0.107], ["Al", 0.6497, 0.5971, 0.4892], ["O", 0.689, 0.9294, 0.2625], ["O", 0.1197, 0.1001, 0.8645], ["O", 0.2276, 0.2006, 0.191], ["Al", 0.3562, 0.591, 0.0996], ["O", 0.8218, 0.4824, 0.7922], ["Al", 0.5795, 0.2902, 0.6992], ["Al", 0.919, 0.714, 0.5665], ["O", 0.3825, 0.5259, 0.8412], ["O", 0.3701, 0.6375, 0.6356], ["Zr", 0.3307, 0.7229, 0.8219], ["Zr", 0.8116, 0.9651, 0.1017], ["N", 0.6091, 0.3328, 0.1975], ["O", 0.4194, 0.701, 0.9917], ["Al", 0.3184, 0.0623, 0.2049], ["Al", 0.8876, 0.5912, 0.3337], ["O", 0.2474, 0.4124, 0.2477], ["O", 0.8172, 0.6246, 0.476], ["O", 0.8204, 0.3225, 0.3827], ["O", 0.4739, 0.1219, 0.1992], ["O", 0.453, 0.5909, 0.2414], ["Zr", 0.4512, 0.1428, 0.5014], ["O", 0.4969, 0.2332, 0.9699], ["Al", 0.0751, 0.7437, 0.7415], ["O", 0.069, 0.6633, 0.5855], ["Zr", 0.4962, 0.7875, 0.5917], ["O", 0.7754, 0.793, 0.0523], ["O", 0.575, 0.4074, 0.8172], ["Zr", 0.618, 0.8085, 0.9106], ["O", 0.8976, 0.2817, 0.8425], ["O", 0.9201, 0.7205, 0.2491], ["O", 0.2188, 0.7905, 0.685], ["Zr", 0.3615, 0.8572, 0.0744], ["N", 0.9489, 0.5612, 0.0197], ["Al", 0.897, 0.9091, 0.8101], ["O", 0.6164, 0.4759, 0.3921], ["N", 0.1623, 0.3827, 0.4847], ["Al", 0.224, 0.4563, 0.8557], ["O", 0.4015, 0.9764, 0.58], ["Al", 0.2013, 0.3453, 0.0973], ["O", 0.0653, 0.7825, 0.0695], ["O", 0.735, 0.9203, 0.8227], ["O", 0.0438, 0.8604, 0.8441], ["O", 0.3817, 0.3057, 0.4131], ["O", 0.2978, 0.2014, 0.5947], ["Al", 0.9762, 0.3502, 0.4365], ["Al", 0.9879, 0.1582, 0.8002], ["Al", 0.4456, 0.0067, 0.7336], ["Al", 0.2309, 0.6899, 0.5547], ["O", 0.4651, 0.3773, 0.6192], ["Al", 0.0956, 0.3855, 0.6555], ["O", 0.5445, 0.9043, 0.0455], ["N", 0.605, 0.5993, 0.6519], ["Zr", 0.7256, 0.0558, 0.6683], ["O", 0.4334, 0.4518, 0.081], ["O", 0.6816, 0.0889, 0.0994], ["O", 0.1898, 0.9508, 0.165], ["Zr", 0.4683, 0.4128, 0.2708], ["Al", 0.0932, 0.6422, 0.9993], ["O", 0.2466, 0.6208, 0.4093], ["N", 0.7299, 0.2653, 0.6341], ["Al", 0.3129, 0.3562, 0.5659], ["N", 0.4781, 0.8463, 0.7813], ["O", 0.9473, 0.3952, 0.5902]]}, "structure_after_r2scan": {"lattice_angstrom": [[11.305, 0.113, 0.019], [0.113, 11.112, 0.209], [0.019, 0.209, 11.025]], "sites_fractional": [["N", 0.9175, 0.0375, 0.702], ["Zr", 0.0575, 0.8517, 0.2541], ["Zr", 0.9882, 0.0261, 0.5183], ["O", 0.9084, 0.8489, 0.477], ["O", 0.2415, 0.4386, 0.6833], ["N", 0.5472, 0.1268, 0.6848], ["O", 0.1589, 0.0199, 0.6043], ["Al", 0.9597, 0.464, 0.1578], ["O", 0.3281, 0.8074, 0.4848], ["O", 0.0315, 0.1913, 0.421], ["N", 0.0086, 0.4863, 0.3216], ["O", 0.3028, 0.0753, 0.3828], ["O", 0.6582, 0.6358, 0.9116], ["O", 0.2851, 0.7235, 0.1809], ["O", 0.0346, 0.3541, 0.0726], ["Al", 0.6792, 0.5388, 0.7956], ["Zr", 0.7378, 0.8951, 0.4271], ["O", 0.922, 0.9987, 0.9579], ["O", 0.5968, 0.1995, 0.4277], ["Zr", 0.1104, 0.9482, 0.9807], ["Al", 0.2068, 0.1263, 0.7105], ["Al", 0.4682, 0.5162, 0.6975], ["Al", 0.345, 0.1731, 0.9399], ["Zr", 0.4002, 0.7395, 0.3292], ["Al", 0.2561, 0.9545, 0.4956], ["O", 0.647, 0.9071, 0.5849], ["Al", 0.437, 0.3922, 0.9402], ["Al", 0.7231, 0.4112, 0.2805], ["Al", 0.8424, 0.6631, 0.1018], ["O", 0.9361, 0.9769, 0.2229], ["N", 0.5744, 0.7386, 0.4286], ["O", 0.2528, 0.855, 0.921], ["O", 0.2074, 0.5351, 0.0555], ["O", 0.9098, 0.7585, 0.7128], ["N", 0.2755, 0.3267, 0.9404], ["Al", 0.9486, 0.4259, 0.9125], ["O", 0.3363, 0.093, 0.8033], ["O", 0.1213, 0.9129, 0.4143], ["O", 0.1592, 0.6334, 0.8527], ["Zr", 0.205, 0.2391, 0.3644], ["O", 0.0851, 0.2296, 0.6914], ["Al", 0.1654, 0.4984, 0.3641], ["N", 0.4181, 0.9069, 0.2455], ["O", 0.3334, 0.048, 0.0392], ["Al", 0.7407, 0.2239, 0.473], ["N", 0.7989, 0.0634, 0.4849], ["N", 0.8057, 0.5286, 0.2045], ["O", 0.0647, 0.4385, 0.808], ["Al", 0.845, 0.3482, 0.7094], ["Al", 0.5549, 0.9824, 0.1837], ["Al", 0.5761, 0.2104, 0.1041], ["Al", 0.6512, 0.5963, 0.4875], ["O", 0.6862, 0.9317, 0.2594], ["O", 0.1226, 0.0889, 0.8616], ["O", 0.2287, 0.2036, 0.1859], ["Al", 0.3511, 0.5895, 0.1094], ["O", 0.8204, 0.4741, 0.8014], ["Al", 0.5798, 0.2888, 0.699], ["Al", 0.9219, 0.7108, 0.565], ["O", 0.3804, 0.5243, 0.8411], ["O", 0.3758, 0.6419, 0.6392], ["Zr", 0.3339, 0.7225, 0.8224], ["Zr", 0.8096, 0.9696, 0.0992], ["N", 0.6186, 0.3354, 0.191], ["O", 0.4143, 0.6954, 0.9946], ["Al", 0.3205, 0.0637, 0.2054], ["Al", 0.8839, 0.5954, 0.3317], ["O", 0.2352, 0.4078, 0.2526], ["O", 0.8165, 0.6281, 0.476], ["O", 0.8241, 0.3256, 0.3815], ["O", 0.4773, 0.126, 0.2022], ["O", 0.4472, 0.5842, 0.2489], ["Zr", 0.4523, 0.1456, 0.5017], ["O", 0.4913, 0.2372, 0.9682], ["Al", 0.0737, 0.7324, 0.7442], ["O", 0.0706, 0.6574, 0.5875], ["Zr", 0.5017, 0.7881, 0.5895], ["O", 0.7746, 0.7992, 0.0463], ["O", 0.5715, 0.4093, 0.8138], ["Zr", 0.6214, 0.8058, 0.9113], ["O", 0.904, 0.2732, 0.848], ["O", 0.9132, 0.7283, 0.2471], ["O", 0.2126, 0.7867, 0.6865], ["Zr", 0.3619, 0.8581, 0.072], ["N", 0.9493, 0.5676, 0.0152], ["Al", 0.8983, 0.9009, 0.8093], ["O", 0.6214, 0.4751, 0.3906], ["N", 0.1569, 0.3801, 0.4849], ["Al", 0.2192, 0.4616, 0.8435], ["O", 0.403, 0.9764, 0.5803], ["Al", 0.1989, 0.3559, 0.0942], ["O", 0.0704, 0.7772, 0.0813], ["O", 0.7377, 0.9172, 0.8188], ["O", 0.0369, 0.8388, 0.8557], ["O", 0.3796, 0.3084, 0.4122], ["O", 0.3007, 0.2031, 0.5957], ["Al", 0.9771, 0.3525, 0.4369], ["Al", 0.9898, 0.1499, 0.7997], ["Al", 0.4464, 0.0065, 0.7353], ["Al", 0.2329, 0.6888, 0.558], ["O", 0.4618, 0.3786, 0.6188], ["Al", 0.0925, 0.3865, 0.6524], ["O", 0.5433, 0.8986, 0.0448], ["N", 0.6079, 0.5996, 0.6518], ["Zr", 0.727, 0.0528, 0.6676], ["O", 0.4253, 0.4463, 0.0873], ["O", 0.6767, 0.0892, 0.0853], ["O", 0.182, 0.9541, 0.1619], ["Zr", 0.4774, 0.4061, 0.2725], ["Al", 0.0938, 0.6413, 0.0047], ["O", 0.2464, 0.6191, 0.4139], ["N", 0.7316, 0.2637, 0.6384], ["Al", 0.3105, 0.3594, 0.5639], ["N", 0.4789, 0.8443, 0.7834], ["O", 0.9436, 0.3945, 0.5906]]}, "run_times": ["r²SCAN and HSE06 on the channel's crystal in our DFT code (8 atoms): 8 s on 16 vCPUs (Intel Xeon).", "melt, quench and vibrations of the glass with PET-MAD, 6 runs (115 atoms): 2,243 to 3,361 s each on 4 vCPUs (AMD EPYC).", "r²SCAN relaxation of the glass in our DFT code, 6 runs (115 atoms): 124 to 427 s each on 16 vCPUs (AMD EPYC).", "levels of the glass in our DFT code, once with HSE06 and twice with dielectric-dependent PBE0, 6 runs (115 atoms): 169 to 324 s each on 16 vCPUs (AMD EPYC, Intel Xeon).", "melt and quench of the insulator on the channel with PET-MAD, 10 runs (289 atoms): 1,290 to 4,561 s each on 16 vCPUs (AMD EPYC).", "r²SCAN relaxation of the stack in our DFT code, 10 runs (385 atoms): 181 to 527 s each on 16 vCPUs (AMD EPYC, Intel Xeon)."]}